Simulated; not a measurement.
{"formula": "Cu2HfTeSeS", "space_group": "C2/m", "property": "electric field gradients and quadrupole couplings", "method": {"name": "r²SCAN", "program": "dft", "known_error": "In our tests on 74 crystals, 83 quadrupole couplings of various elements lay typically 10% from the measured ones, and within 25% four times in five, though small ones can be far off."}, "notes": ["The gradients are for atoms at rest. Vzz is the tensor's principal value of largest size. A coupling is the size of eQVzz/h, for the isotope's tabulated quadrupole moment Q (Stone, IAEA, INDC(NDS)-0833, 2021). A site's number counts its element's sites in the structure's order.", "Spin–orbit coupling is left out, which can move the gradients at and beside Hf and Te. In our tests it moved some heavy elements' by next to nothing, and Bi's in Bi₂Se₃ by over half.", "The remaining notes are on the crystal's structure and ground state.", "r²SCAN puts Cu's and Ag's filled d levels too high, so such a compound's gap is typically 0.6 to 1.1 eV too narrow, and can close."], "structure": {"cell": {"a": 19.816, "b": 3.913, "c": 7.259, "beta": 102.79}, "sites": [["Cu", "4i", 0.0496, 0, 0.1552], ["Cu", "4i", 0.2893, 0, 0.5784], ["Hf", "4i", 0.3597, 0, 0.9642], ["Te", "4i", 0.252, 0, 0.2174], ["Se", "4i", 0.0745, 0, 0.8303], ["S", "4i", 0.4078, 0, 0.6891]], "relaxed_in": "r²SCAN", "starting_structure": "a calculated one from the Open Quantum Materials Database"}, "values": {"sites": {"Cu1": {"Vzz_1e21_V_per_m2": 3.7, "asymmetry": 0.55, "Vzz_axis": "at 83° to its shortest bond (to S)", "isotope": "63Cu", "quadrupole_coupling_size_MHz": 19.7, "highest_NQR_line_MHz": 10.3}, "Cu2": {"Vzz_1e21_V_per_m2": -3.39, "asymmetry": 0.64, "Vzz_axis": "towards a neighbouring S", "isotope": "63Cu", "quadrupole_coupling_size_MHz": 18.0, "highest_NQR_line_MHz": 9.61}, "Hf": {"Vzz_1e21_V_per_m2": -13.3, "asymmetry": 0.46, "isotope": "177Hf", "quadrupole_coupling_size_MHz": 1081, "highest_NQR_line_MHz": 226}, "Te": {"Vzz_1e21_V_per_m2": -10.6, "asymmetry": 0.7}, "Se": {"Vzz_1e21_V_per_m2": 10.4, "asymmetry": 0.62}, "S": {"Vzz_1e21_V_per_m2": -7.39, "asymmetry": 0.11, "isotope": "33S", "quadrupole_coupling_size_MHz": 12.4, "highest_NQR_line_MHz": 6.21}}}, "ground_state": {"method": "r²SCAN", "program": "dft", "energy_above_hull_meV_per_atom": 70, "magnetic_order": "none"}, "notes_on_the_results": {"notes": ["By Löwdin's projections, Cu1's d orbitals hold 9.75 electrons, and dxy + dx²−y² − (dxz + dyz)/2 − dz² is +0.05, with z along the axis of Vzz; Cu2's d orbitals hold 9.80 electrons, and dxy + dx²−y² − (dxz + dyz)/2 − dz² is 0.00, with z along the axis of Vzz. These counts move charge from anions to cations, so they compare only between sites with like neighbours, and to about 0.03 electron. A positive imbalance makes Vzz more positive, but uneven p orbitals, which aren't counted, often outweigh it."]}, "run_times": {"this_property": ["r²SCAN single point with electric field gradients (12 atoms, 150 k-points): 98 s on 4 vCPUs (Intel Xeon).", "r²SCAN single point (12 atoms, 150 k-points): 1.9 min on 4 vCPUs (Intel Xeon).", "Together these used 14 vCPU-minutes."]}}